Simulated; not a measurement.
{"formula": "MnRh2Se4", "space_group": "Fd-3m", "property": "infrared spectrum", "method": {"name": "r²SCAN, from the harmonic vibrations at Γ and the Born charges, with those charges from Berry phases, and with the electronic permittivity in HSE06", "program": "dft", "known_error": "In our tests of r²SCAN on 200 measured infrared and Raman lines of 41 crystals, half of the frequencies were within 1.6% and nine in ten within 7%, soft ones worst, but no intensity was compared with a measurement; none of those tests was on a magnet."}, "notes": ["By symmetry, the optical modes are A1g + Eg + 3T2g, seen in Raman spectra alone; 4T1u, seen in infrared spectra alone; and 2A2u + 2Eu + T1g + 2T2u, seen in neither.", "Only a few kinds of bond are examined in naming a mode's motion, so it may also stretch others.", "The lines are at their harmonic, transverse frequencies. Stability away from Γ wasn't calculated. Intensities are areas, averaged over directions and for a mole of the formula as it's written. A relative one has the largest as 100, and is null where symmetry forbids the line. Only the main shares of the kinetic energy are given.", "The remaining notes are on the crystal's structure and ground state.", "r²SCAN can choose the wrong magnetic order, or give one to a crystal that really has none."], "caution": "The crystal's structure or ground state is in some doubt; see the notes after the results.", "values": {"infrared_active_lines": 4, "strongest_line_cm-1": 255, "its_intensity_km_per_mol": 151, "total_intensity_km_per_mol": 322, "highest_polar_longitudinal_frequency_cm-1": 258, "lines": [{"frequency_cm-1": 96, "symmetry": "T2u", "relative_intensity": null, "raman_active": false, "kinetic_energy": "Se 58%, Rh 42%"}, {"frequency_cm-1": 118, "symmetry": "T1u", "relative_intensity": 15, "raman_active": false, "kinetic_energy": "Se 44%, Mn 34%, Rh 22%"}, {"frequency_cm-1": 118, "symmetry": "T2g", "relative_intensity": null, "raman_active": true, "kinetic_energy": "Mn 57%, Se 43%"}, {"frequency_cm-1": 162, "symmetry": "Eu", "relative_intensity": null, "raman_active": false, "kinetic_energy": "Se 69%, Rh 31%"}, {"frequency_cm-1": 162, "symmetry": "T1g", "relative_intensity": null, "raman_active": false, "kinetic_energy": "Se 100%"}, {"frequency_cm-1": 171, "symmetry": "Eg", "relative_intensity": null, "raman_active": true, "kinetic_energy": "Se 100%"}, {"frequency_cm-1": 201, "symmetry": "T1u", "relative_intensity": 54, "raman_active": false, "kinetic_energy": "Mn 45%, Rh 43%", "motion": "stretches Mn–Se"}, {"frequency_cm-1": 201, "symmetry": "T2g", "relative_intensity": null, "raman_active": true, "kinetic_energy": "Se 95%"}, {"frequency_cm-1": 207, "symmetry": "A2u", "relative_intensity": null, "raman_active": false, "kinetic_energy": "Se 100%"}, {"frequency_cm-1": 222, "symmetry": "Eu", "relative_intensity": null, "raman_active": false, "kinetic_energy": "Rh 69%, Se 31%", "motion": "stretches Rh–Se"}, {"frequency_cm-1": 229, "symmetry": "T2u", "relative_intensity": null, "raman_active": false, "kinetic_energy": "Rh 58%, Se 42%", "motion": "stretches Rh–Se"}, {"frequency_cm-1": 229, "symmetry": "A1g", "relative_intensity": null, "raman_active": true, "kinetic_energy": "Se 100%"}, {"frequency_cm-1": 237, "symmetry": "T1u", "relative_intensity": 44, "raman_active": false, "kinetic_energy": "Se 50%, Rh 42%", "motion": "stretches Rh–Se"}, {"frequency_cm-1": 238, "symmetry": "T2g", "relative_intensity": null, "raman_active": true, "kinetic_energy": "Se 63%, Mn 37%", "motion": "stretches Mn–Se"}, {"frequency_cm-1": 240, "symmetry": "A2u", "relative_intensity": null, "raman_active": false, "kinetic_energy": "Rh 100%", "motion": "stretches Rh–Se"}, {"frequency_cm-1": 255, "symmetry": "T1u", "relative_intensity": 100, "raman_active": false, "kinetic_energy": "Rh 57%, Se 39%", "motion": "stretches Rh–Se"}]}, "structure": {"origin_choice": 2, "cell": {"a": 10.517}, "sites": [["Mn", "8a", 0.125, 0.125, 0.125], ["Rh", "16d", 0.5, 0.5, 0.5], ["Se", "32e", 0.2632, 0.2632, 0.2632]], "relaxed_in": "r²SCAN", "starting_structure": "a calculated one from the Alexandria database"}, "ground_state": {"method": "r²SCAN", "program": "dft", "energy_above_hull_meV_per_atom": 0, "magnetic_order": "antiferromagnetic"}, "notes_on_the_results": {"notes": ["The DFT code puts the error of ε∞ from its k-points at 0.15, or 1.3% of its mean, which is within the 5% that we allow. In our tests HSE06's electronic permittivity was 5% below the measured one in MnO, and 7 to 25% below PBEsol+U's in four oxides.", "The Born charges, as means over directions and each element's atoms, are 1.85 for Mn, 0.68 for Rh and −0.80 for Se. A line's dipole needn't follow from the mean Born charges, since their principal values run from 0.44 to 1.15 for Rh and from −1.19 to −0.61 for Se. A flat surface's strongest phonon polariton, at which the permittivity is −1, lies at 258 cm⁻¹.", "The remaining notes are on the crystal's structure and ground state.", "Without a U, the gap in r²SCAN of a compound with moments on an open d shell can be several times too narrow."]}, "run_times": {"this_property": ["r²SCAN finite-difference Γ-point phonons with their ground state (14 atoms, 5×5×5 k-mesh, spin-polarised): 2.2 min on 16 vCPUs (AMD EPYC).", "r²SCAN single point with Berry-phase polarisation (14 atoms, 5×5×5 k-mesh, spin-polarised): 31 s on 4 vCPUs (AMD EPYC).", "r²SCAN single point with Berry-phase polarisation, 4 runs (14 atoms, 5×5×5 k-mesh, spin-polarised): 13 to 30 s each on 16 vCPUs (AMD EPYC), summing to 94 s.", "HSE06 single point (14 atoms, 3×3×3 k-mesh, spin-polarised): 46 s on 16 vCPUs (AMD EPYC).", "HSE06 DFPT permittivity and Born charges with their ground state (14 atoms, 3×3×3 k-mesh, 6×6×6 k-mesh for the field's response in a reduced basis, 2×2×2 k-mesh for the exact exchange in that response, spin-polarised): 19 min on 32 vCPUs (AMD EPYC).", "Together these used 11 vCPU-hours."]}}